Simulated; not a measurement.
{"material": "amorphous Sc₀.₆Al₀.₄O₁.₅ on 4H-SiC", "family": "amorphous insulators on GaN and silicon carbide", "design": {"channel": "4H-SiC", "host": "Sc", "guest": "Al", "share": 0.4, "nitrogen": 0}, "what": "band alignment of amorphous Sc₀.₆Al₀.₄O₁.₅ on 4H-SiC(0001)", "method": "The line-up is the mean of 10 stacks in r²SCAN, and the insulator's edges are the median of 6 vibrating cells in dielectric-dependent PBE0. All were quenched with the learned potential PET-MAD. The channel's edges are HSE06's, with spin–orbit coupling. The code is our DFT code, but for the channel's lattice and spin–orbit shift and the permittivity, which are VASP's. The interfaces are abrupt, with no interlayer. A stack has a gap if r²SCAN gives it over 0.3 eV at its one k-point. The others are averaged in, and the barriers are unsound if they are the majority. VASP is version 6.6.1, in our patched build r9 for the channel, and our patched build r10 for the permittivity. Stacks and cells of the glass are tested by their structures, with limits of our own, and those that fail are left out of the means. A stack fails if no chain of bonds leads through its insulator, if it holds a molecule of N₂, or if it partly crystallised. A cell of the glass fails for either of the last two reasons, and also counts as partly crystallised if neighbouring cations' bond-order vectors q₆ overlap by over 0.5 on average. One with a bond between two anions is also run in r²SCAN on 2×2×2 k-points, and fails unless it has a gap of at least 0.5 eV there. Any that fail several tests are counted under only one. The method's own check against measurements was made without these tests. In 1 of the 6 cells of the glass that count, the conduction edge passes over a different number of empty levels in the snapshot than at rest, so its shift with the vibrations is partly a change of level. PET-MAD gives forces in two ways, as the gradient of its energy and by a quicker direct prediction, which needn't agree with it. The glass alone was quenched with the gradient. The stacks, and the glasses in the method's own check against measurements, were quenched with the direct forces. On average, the middles of the stacks' films are 81% as dense as the glass. The optical permittivity is from r²SCAN in VASP.", "check_against_measurements": {"summary": "Barriers for holes were compared with 18 photoemission values from three groups, mostly of simple oxides on GaN. A change of insulator within one group's values was 0.63 eV off, against 1.03 eV for predicting no change, but among the metal oxides alone it was hardly better than predicting no change. Barriers for electrons failed the same check (1.6 eV off, no better than no change), and oxynitrides, the interface's own dipole and the other properties are unchecked.", "properties": {"barrier for holes": {"bar": "missed, with an error in a change of 0.63 eV, where 0.5 was allowed and predicting no change gives 1.03", "least_change_taken_as_resolved": "0.65 eV"}}, "failed": {"barrier for electrons": "an error in a change of 1.63 eV, against a bar of 0.50 and 1.60 for predicting no change"}}, "known_limit": "Against 12 measured cases on GaN and SiC, ten of this method's conduction edges were within about 0.8 eV, as often high as low. MgO's was about 3 eV too low, and that of an oxide of Al and Ti 1.5 eV too high. So a change in the barrier for electrons between insulators was no better than predicting none.", "caveats": ["By our own rule, a cell is partly crystallised if its cations' strongest Bragg peak is over half a perfect crystal's. Glassy ones have 0.15 to 0.4 of it, and some lie between.", "The hybrid's gaps of these glasses can miss those of real films by about 2 eV either way. Silica's is 9.9 eV against a measured 8.9 (Afanas'ev and Stesmans, 2000), and MgO's barriers on GaN are 2.3 eV for holes and 0.1 for electrons, against a measured 1.2 and 2.8 (Supardan and colleagues, 2019)."], "percent_of_stacks_with_a_gap": 100.0, "channel_gap_ev": 3.137, "values": {"electron_barrier_ev": 1.188, "hole_barrier_ev": 2.067, "insulator_gap_ev": 6.392, "density_g_cm3": 3.443, "optical_permittivity": 3.622}, "standard_errors_of_sampling": {"electron_barrier_ev": 0.103, "hole_barrier_ev": 0.103, "insulator_gap_ev": 0.063, "density_g_cm3": 0.029, "optical_permittivity": 0.036}, "tests_of_the_structures": {"stacks": {"calculated": 10, "passed": 10}, "cells_of_the_glass": {"calculated": 6, "passed": 6}}, "definitions": "The barrier for holes is the channel's valence edge less the insulator's, and that for electrons is the insulator's conduction edge less the channel's. By our own rule, the glass's valence edge passes over one filled level for every 20 anions, which in oxides usually puts it 0.2 to 0.7 eV under the highest, and with nitrogen can put it further. Its conduction edge passes over up to as many empty levels that are spread over fewer than ten atoms.", "run_times": ["r²SCAN and HSE06 on the channel's crystal in our DFT code (8 atoms): 8 s on 16 vCPUs (Intel Xeon).", "melt and quench of the insulator on the channel with PET-MAD, 10 runs (285 atoms): 1,227 to 1,672 s each on 16 vCPUs (AMD EPYC).", "r²SCAN relaxation of the stack in our DFT code, 10 runs (381 atoms): 193 to 464 s each on 16 vCPUs (AMD EPYC, Intel Xeon).", "melt, quench and vibrations of the glass with PET-MAD, on its energy's gradient, 6 runs (115 atoms): 2,485 to 3,586 s each on 4 vCPUs (AMD EPYC, Intel Xeon).", "r²SCAN relaxation of the glass in our DFT code, 6 runs (115 atoms): 96 to 172 s each on 16 vCPUs (AMD EPYC, Intel Xeon).", "levels of the glass in our DFT code, once with HSE06 and twice with dielectric-dependent PBE0, 6 runs (115 atoms): 283 to 730 s each on 16 vCPUs (AMD EPYC, Intel Xeon)."]}